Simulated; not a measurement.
{"formula": "Zr2PdSi2", "space_group": "C2/m", "property": "electric field gradients and quadrupole couplings", "method": {"name": "r²SCAN", "program": "our DFT code", "known_error": "In our tests on 74 crystals, 83 quadrupole couplings of various elements lay typically 10% from the measured ones, and within 25% four times in five, though small ones can be far off."}, "notes": ["The gradients are for atoms at rest. Vzz is the tensor's principal value of largest size. A coupling is the size of eQVzz/h, for the isotope's tabulated quadrupole moment Q (Stone, IAEA, INDC(NDS)-0833, 2021). A site's number counts its element's sites in the structure's order.", "The gradient at Pd is what is left of large parts that cancel. In our repeats of gradients over 0.3 × 10²¹ V/m² that passed our other checks, our DFT code's and VASP's sizes differed by over a quarter at 3 of 36 sites of Pd and 12 of 55 of Pt."], "caution": "Some of these results are doubtful; see the notes after them.", "structure": {"cell": {"a": 10.291, "b": 3.942, "c": 9.557, "beta": 118.23}, "sites": [["Zr", "4i", 0.0102, 0, 0.1831], ["Zr", "4i", 0.1904, 0, 0.601], ["Pd", "4i", 0.2806, 0, 0.1349], ["Si", "4i", 0.3699, 0, 0.932], ["Si", "4i", 0.478, 0, 0.6132]], "relaxed_in": "r²SCAN", "starting_structure": "a calculated one from the Alexandria database"}, "values": {"sites": {"Zr1": {"Vzz_1e21_V_per_m2": -2.18, "asymmetry": 0.02, "isotope": "91Zr", "quadrupole_coupling_size_MHz": 9.26, "highest_NQR_line_MHz": 2.78}, "Zr2": {"Vzz_1e21_V_per_m2": -3.89, "asymmetry": 0.14, "isotope": "91Zr", "quadrupole_coupling_size_MHz": 16.5, "highest_NQR_line_MHz": 4.94}, "Pd": {"Vzz_1e21_V_per_m2": -3.32, "asymmetry": 0.66, "Vzz_axis": "at 57° to its shortest bond (to Si)", "isotope": "105Pd", "quadrupole_coupling_size_MHz": 53.0, "highest_NQR_line_MHz": 14.8}, "Si1": {"Vzz_1e21_V_per_m2": 2.02, "asymmetry": 0.39}, "Si2": {"Vzz_1e21_V_per_m2": 2.02, "asymmetry": 0.82}}}, "ground_state": {"method": "r²SCAN", "program": "our DFT code", "energy_above_hull_meV_per_atom": 34, "magnetic_order": "none"}, "notes_on_the_results": {"notes": ["By Löwdin's projections, Pd's d orbitals hold 9.23 electrons, and dxy + dx²−y² − (dxz + dyz)/2 − dz² is +0.04, with z along the axis of Vzz. These counts move charge from anions to cations, so they compare only between sites with like neighbours, and to about 0.03 electron. A positive imbalance makes Vzz more positive, but uneven p orbitals, which aren't counted, often outweigh it.", "At Zr1, Zr2, Si1 and Si2, a coarser mesh of k-points may change the gradient by up to a quarter, or by 0.04 × 10²¹ V/m² where it is small.", "Where the asymmetry is near 1, Vzz's sign and axis say little."]}, "run_times": {"this_property": ["Our DFT code, r²SCAN single point with electric field gradients, 2 runs (10 atoms): 18 s (1,323 k-points) and 31 s (2,500 k-points) on 16 vCPUs (AMD EPYC).", "Our DFT code, r²SCAN single point (10 atoms, 540 k-points): 16 s on 16 vCPUs (AMD EPYC).", "Together these used 17 vCPU-minutes."]}}